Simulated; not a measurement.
{"formula": "LaSbS2Br2", "space_group": "P2_1/c", "property": "point defect", "of": {"defect": "Sb on La's site", "site": ["La", "4e", 0.3775, 0.6239, 0.256]}, "method": {"name": "r²SCAN+rVV10 supercell at one k-point, searched from several starting structures in PBEsol, corrected for its size, and set against HSE06's band edges", "program": "VASP 6.6.1, with our DFT code for the band edges and the permittivity, and pydefect 0.10.1 for the correction"}, "notes": ["Charges from +2 to −2 were calculated, in a supercell of 96 atoms whose images lie 12.7 Å apart. There, at one mean-value k-point, away from Γ, VASP relaxed 19 defect structures with PBEsol, and then, with r²SCAN+rVV10, the best at each charge that the defect held. A relaxation stops, often at its first step in the second functional, once it is predicted to gain under 4 meV more in the first or 8 meV in the second, and that gain is counted. One that runs out of steps may have up to 50 meV left. The size correction (after Kumagai and Oba) uses a static permittivity of 9.7 to 13.4 by axis. Of two sites it is on the one that is lowest at a charge of +2, by 0.11 eV in PBEsol. Its other charges were started only there, and on another site its levels may differ.", "The remaining notes are on the crystal's structure and ground state.", "The gap in r²SCAN+rVV10 is typically 20 to 30% too narrow, by our tests."], "caution": "Some of these results are doubtful; see the notes after them.", "values": {"host_band_gap_eV": 2.99, "stable_charges": [0, -1, -2], "further_charges_may_be_stable": true, "transition_levels": [{"charges": "0/-1", "above_valence_band_eV": 2.15, "below_conduction_band_eV": 0.84}, {"charges": "-1/-2", "above_valence_band_eV": 2.63, "below_conduction_band_eV": 0.36}], "formation_energy_with_fermi_level_at_valence_band_top_eV": {"0": 0.59, "-1": 2.74, "-2": 5.37}, "formation_energy_with_fermi_level_in_mid_gap_eV": 0.59, "growth_for_these_energies": {"favours_the_defect": "most", "chemical_potentials_from_elements_at_0_K_eV": {"Sb": 0.0, "La": -5.89}, "in_equilibrium_with": ["solid LaBr₃ from the Materials Project", "solid Sb₂S₃ from the Materials Project"]}, "opposite_growth": {"chemical_potentials_from_elements_at_0_K_eV": {"Sb": 0.0, "La": -5.5}, "in_equilibrium_with": ["solid LaSBr (structure by analogy)"], "adds_to_formation_energy_eV": 0.39}, "unpaired_electrons": {"0": 0, "-1": 1, "-2": 0}, "capture_of_a_carrier": {"charge_before": -1, "captures": "hole", "zero_phonon_line_eV": 2.15, "relaxation_energy_eV": 0.77, "mean_phonon_energy_meV": 13, "huang_rhys_factor": 61.1, "classical_barrier_to_nonradiative_capture_eV": 0.62, "emission_peak_if_radiative_eV": 1.38, "emission_width_at_300_K_eV": 0.47}}, "structure": {"cell": {"a": 8.796, "b": 9.226, "c": 17.235, "beta": 104.43}, "sites": [["La", "4e", 0.1125, 0.1307, 0.2354], ["La", "4e", 0.3775, 0.6239, 0.256], ["Sb", "4e", 0.2277, 0.6584, 0.9462], ["Sb", "4e", 0.2328, 0.0464, 0.9569], ["S", "4e", 0.0287, 0.6498, 0.4492], ["S", "4e", 0.1613, 0.6699, 0.8017], ["S", "4e", 0.1644, 0.0703, 0.8121], ["S", "4e", 0.4262, 0.6481, 0.4483], ["Br", "4e", 0.0532, 0.617, 0.1261], ["Br", "4e", 0.3375, 0.5668, 0.6573], ["Br", "4e", 0.3419, 0.1801, 0.6647], ["Br", "4e", 0.4223, 0.1208, 0.3685]], "relaxed_in": "r²SCAN+rVV10", "starting_structure": "a measured one from the Crystallography Open Database"}, "ground_state": {"method": "r²SCAN+rVV10", "program": "our DFT code", "energy_above_hull_meV_per_atom": 0, "magnetic_order": "none"}, "notes_on_the_results": {"notes": ["Aligned by the mean electrostatic potential, HSE06's valence-band top lies 0.31 eV below r²SCAN+rVV10's, and its conduction-band bottom 0.23 eV above r²SCAN+rVV10's, whose gap is 2.46 eV with the supercell's settings. These values leave out spin–orbit coupling, which narrows the ground state's gap by 0.07 eV. Unless it is said below, a deep level stays put while those edges move, so its depth changes by that edge's shift.", "At a charge of 0, it has 3 S at 2.54 to 2.62 Å and 2 Br at 3.13 to 3.20 Å, where La had 3 S at 2.93 to 3.24 Å and 6 Br at 3.09 to 3.30 Å (of which 4 Br are now 3.37 to 4.12 Å away), and lies 0.7 Å off the site. At a charge of −1, with one unpaired electron and 60% of the atoms' spin on one Sb, it has 3 S at 2.52 to 3.20 Å and 1 Br at 3.36 Å, where La had 3 S at 2.93 to 3.24 Å and 6 Br at 3.09 to 3.30 Å (of which 5 Br are now 3.32 to 3.97 Å away), and lies 0.4 Å off the site. At a charge of −2, it has 3 S at 2.47 to 3.38 Å and 2 Br at 3.35 Å, where La had 3 S at 2.93 to 3.24 Å and 6 Br at 3.09 to 3.30 Å (of which 4 Br are now 3.74 to 4.08 Å away), and lies 0.7 Å off the site, and one Br atom has moved 1.0 Å away from the defect's site.", "At a charge of −1 the defect can capture a hole from the valence-band top, which frees 2.15 eV. The atoms then move, by 8.0 amu^½ Å in mass-weighted distance, and give 0.77 eV to phonons, so the emission peaks at 1.38 eV. Of that relaxation, 0.13 eV is the correction for the cell's size, mostly for the ions' polarisation beyond it. The motion and its forces are only those within the cell. By the forces that set off that motion, the phonons' mean energy is 13 meV, and so the Huang–Rhys factor is 61. That makes the band 0.23 eV wide at half its height in the cold, and 0.47 eV at 300 K. The two states' parabolas cross 0.62 eV up, which is the classical barrier to capture without light. Any error in HSE06's gap passes into these energies. Stiff modes rule the phonons' mean energy, so the Huang–Rhys factor is a lower bound. The hole is taken from its band's edge, though by this method it first traps itself in this crystal, by perhaps 0.19 eV, which would lower the zero-phonon line by as much. In our tests in GaN, this method's emission peaks were 0.15 to 0.9 eV too low.", "A separate search, for the crystal's doping limits, found this defect lower, with a formation energy at the valence-band top of −0.18 eV at a charge of +2, though perhaps on another site. So a stable charge or a level may be missing or wrong here. By a count of its electrons it could be a donor, but no run at a positive charge gave a state that is counted. r²SCAN's valence band lies above HSE06's, and may cover a donor level. So any level near that band may be wrong, and a positive charge may be stable.", "Br₂ is taken as no richer than at 1000 K and 1 bar, and all else is at 0 K. With the Fermi level less than 0.30 eV below the conduction-band bottom its energy is below zero, so it would form until it had pushed the Fermi level back.", "By this method, the last electron at a charge of −2 is bound hardly more deeply, if at all, than one that traps itself in the perfect crystal, which gains 0.49 eV with its self-interaction avoided. So it may belong or pass to the host, and that charge may not be stable. Only the nearest neighbours are listed, so longer bonds may be left out. HSE06 often makes so wide a gap too narrow, by a few tenths of an eV or, in the widest, by over 2 eV, so levels may lie further from one edge or both than is given, and one just inside the true gap may be missed. The edges' error also passes into the formation energies of charged states, and of those with a shallow or localised carrier."], "on_the_method": {"known_error": "This sort of defect wasn't checked systematically, but donors' levels deeper than 0.1 eV were 0.4 eV from measured ones on average, and anion vacancies' 0.6 eV; formation energies were 0.5 eV off for Schottky and Frenkel pairs, nearly all in halides, and a like calculation of neutral oxygen vacancies was 0.8 eV off."}}, "run_times": {"this_property": ["Our DFT code, r²SCAN single point, 2 runs (48 atoms): 24 s (36 k-points) and 37 s (12 k-points) on 16 vCPUs.", "Our DFT code, r²SCAN single point with band energies, 2 runs (48 atoms, 12 k-points): 36 s (bands at 38 k-points) and 37 s (bands at 37 k-points) on 16 vCPUs (AMD EPYC).", "Our DFT code, HSE06 single point with band energies (48 atoms, 4 k-points, bands at 3 k-points): 15 min on 32 vCPUs (Intel Xeon).", "Our DFT code, r²SCAN single point with band energies (48 atoms, 16 k-points, bands at 4 k-points): 39 s on 16 vCPUs (Intel Xeon).", "Our DFT code, r²SCAN DFPT Γ-point phonons, permittivity and Born charges with their ground state (48 atoms, 12 k-points, further k-points of its own for the field's response): 15 min on 16 vCPUs (Intel Xeon).", "pydefect, finite-size charge corrections, 17 runs: 2 to 3 s each on 4 vCPUs (AMD EPYC), summing to 42 s.", "Its runs, timed or not, include those on the perfect crystal, and any on an element, but not those behind its hull of competing phases."]}}